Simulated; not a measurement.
{"formula": "ZrNbNi2Ge4", "space_group": "P4mm", "property": "relaxed structure and formation energy", "method": {"name": "r²SCAN", "program": "dft", "known_error": "On magnetic metals in our tests, it missed measured formation enthalpies by 0.08 eV per atom and volumes by 2% on average. Its competing phases and elements may have used any of our builds. Put on one zero, their energies agreed within 0.13 meV per atom in nine of ten, but about one magnetic run in fifty ended in another state."}, "notes": ["A learned potential took the relaxation's first steps, and DFT finished it. No distortion of lower symmetry was looked for, except any that an order of spins or orbitals brings, so the crystal may be unstable against one.", "The hull is built from a list of measured and predicted phases of these elements, in the same method. Most of those were relaxed by a learned potential and then loosely by DFT, which in a few left the potential's cell as it was.", "In our tests the cohesive energies of 22 transition metals missed by 0.4 eV per atom on average, and a compound carries its elements' errors in proportion.", "The states at the Fermi level are averaged over about 0.1 eV.", "A label such as Ge1 counts that element's sites, in the structure's order.", "Our list of phases has no other structure of this formula, so none was compared.", "r²SCAN can give a metal moments that are too large, or that the real one lacks, and can choose the wrong order."], "caution": "Some of these results are doubtful; see the notes after them.", "structure": {"cell": {"a": 3.708, "c": 9.011}, "sites": [["Zr", "1a", 0, 0, 0], ["Nb", "1b", 0.5, 0.5, 0.472], ["Ni", "2c", 0.5, 0, 0.7295], ["Ge", "1a", 0, 0, 0.5632], ["Ge", "1b", 0.5, 0.5, 0.8916], ["Ge", "2c", 0.5, 0, 0.2431]], "relaxed_in": "r²SCAN", "before_relaxation": {"source": "a calculated one from the Open Quantum Materials Database", "space_group": "P4mm", "cell": {"a": 3.76, "c": 8.981}, "sites": [["Zr", "1a", 0, 0, 0], ["Nb", "1b", 0.5, 0.5, 0.4746], ["Ni", "2c", 0.5, 0, 0.7333], ["Ge", "1a", 0, 0, 0.5654], ["Ge", "1b", 0.5, 0.5, 0.8986], ["Ge", "2c", 0.5, 0, 0.2435]]}}, "values": {"formation_energy_eV_per_atom": -0.482, "energy_above_hull_meV_per_atom": 39, "cohesive_energy_eV_per_atom": 5.1, "band_gap_eV": 0.0, "states_at_fermi_level_per_eV_per_atom": 0.34, "unenhanced_sommerfeld_coefficient_mJ_per_K2_per_mol_of_atoms": 0.79, "density_g_per_cm3": 7.93, "volume_Å3_per_atom": 15.49, "magnetic_order": "ferromagnetic", "kind_of_order_is_decided_in_this_method": false, "net_moment_μB_per_formula_unit": 1.34, "dimensions_of_bonding": 3, "is_polar": true, "nearest_neighbours_Å": {"Ni–Ge": 2.36, "Ge–Ge": 2.62, "Nb–Ge": 2.75, "Zr–Ge": 2.8}, "neighbours": {"Zr": "8 Ge (4 at 2.80 and 4 at 2.87 Å) and 4 Ni at 3.06 Å", "Nb": "8 Ge (4 at 2.75 and 4 at 2.77 Å) and 4 Ni at 2.97 Å [distorted cuboctahedron]", "Ni": "4 Ge (2 at 2.36 and 2 at 2.38 Å), 4 Ni at 2.62 Å, 2 Nb at 2.97 Å and 2 Zr at 3.06 Å [distorted cuboctahedron]", "Ge1": "4 Ni at 2.38 Å and 4 Nb at 2.75 Å", "Ge2": "4 Ni at 2.36 Å and 4 Zr at 2.80 Å", "Ge3": "4 Ge at 2.62 Å, 2 Nb at 2.77 Å and 2 Zr at 2.87 Å"}, "shortest_distances_of_other_pairs_Å": {"Zr–Zr": 3.71, "Nb–Nb": 3.71}, "lowest_mixture_of_other_formulas": [{"formula": "Zr3Ni4Ge4", "space_group": "Immm", "share_of_atoms": 0.404, "formation_energy_eV_per_atom": -0.759, "structure_is_by_analogy": true}, {"formula": "NbNiGe", "space_group": "Pnma", "share_of_atoms": 0.309, "formation_energy_eV_per_atom": -0.529, "structure_is_from": "the Materials Project"}, {"formula": "Ge", "share_of_atoms": 0.221}, {"formula": "Zr2Nb3Ge4", "space_group": "Pnma", "share_of_atoms": 0.066, "formation_energy_eV_per_atom": -0.776, "structure_is_from": "the Materials Project"}], "energy_above_that_mixture_meV_per_atom": 39}, "notes_on_the_results": {"notes": ["The formation energy is relative to ω-Zr (lower in r²SCAN than its usual form), bcc Nb, ferromagnetic fcc Ni and diamond Ge.", "The magnetic order is undecided, since the lowest states are too close to rank with confidence."]}, "run_times": {"relaxation_and_ground_state": ["The learned potential PET-OMat, first guess at the structure, which DFT may not use (8 atoms): 8 s on 4 vCPUs (Intel Xeon).", "r²SCAN single point, 7 runs (8 atoms): from 11 s (72 k-points, spin-polarised) to 54 s (784 k-points, spin-polarised) on 4 vCPUs (AMD EPYC), summing to 2.6 min.", "r²SCAN single point, 8 runs (spin-polarised): from 17 s (16 atoms, 256 k-points, light settings) to 60 s (32 atoms, 128 k-points, light settings) on 16 vCPUs (AMD EPYC), summing to 5.2 min.", "r²SCAN relaxation (8 atoms, 294 k-points, spin-polarised, 6 steps): 17 s on 16 vCPUs (AMD EPYC).", "r²SCAN single point (8 atoms, 384 k-points, spin-polarised, light settings): 3.7 min on 4 vCPUs (AMD EPYC).", "r²SCAN single point, 2 runs (spin-polarised, light settings): 1.8 min (16 atoms, 256 k-points) and 2.4 min (32 atoms, 128 k-points) on 16 vCPUs (AMD EPYC).", "r²SCAN single point with band energies (8 atoms, 784 k-points, bands at 178 k-points, spin-polarised): 27 s on 16 vCPUs (AMD EPYC).", "Together these used 3.1 vCPU-hours."]}}